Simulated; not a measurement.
{"series": "Wet etching by water, with 3 further water molecules: M(OH)₃–NH₂", "what_changes": "the element M", "about": "These values are gathered from the members' own records, and the series may have further members that aren't given here. A pair of members is compared in the methods that have both. The methods disagree on it if two put it in opposite orders, each by more than any stated margin, and it's otherwise too close to tell if one is within that margin. Signs are counted likewise. A percentage is null where the mean size is within the margin. Agreement between methods doesn't show that they're right.", "quantities": [{"quantity": "the free-energy barrier at 25 °C, in kJ/mol, as the largest rise from the separate reactants, their complex or an intermediate", "methods_and_checks": ["Each cluster is a free molecule, whose name gives the bond that breaks after a dash, or as atoms 1 and 2 of its SMILES, and one step's rate isn't a film's etch rate. The functionals' values are def2-TZVPD single points by PySCF 2.15.1, in SMD water unless another continuum is named, on B3LYP-D4's structures, which a learned potential proposed, and with B3LYP-D4's vibrations. Any CCSD(T) is Psi4 1.11's DLPNO, with MP2's correction to the basis limit and ωB97M-V's solvation. The separate reactants are the cluster alone, and the etchant with its waters, each at 1 mol/L but for water, which is pure. Every method's barrier is along the path whose top is the lowest found by ωB97M-V, though it may start from a minimum beside that path, and every method's highest free energy is on that same path, which needn't be the lowest by the other methods. These calculations missed their check against measurements. ωB97M-V's barriers are 13 kJ/mol (17%) off on average for molecules in water, and order 49 of 53 clearly different pairs rightly, but its differences are about as far off as the measured ones are large. Against films' etch rates it's 27 kJ/mol (30%) off for Si, Ge and their compounds, and 44 (54%) too low for metals' oxides. It orders only 24 of 35 clear pairs of films rightly, and wrongly makes nitride faster than silica in dilute HF, and Ge slower than Si in H₂O₂.", {"for": ["Zr(OH)₃–NH₂", "Hf(OH)₃–NH₂"], "about": "A metal starts with at most four neighbours here, fewer than it has in many solids, and so may react far more easily than its film. Its levels include its uptake of water, which is taken to be fast, so they aren't like for like with a nonmetal's. It can take up only the case's own few waters, which it shares with any second metal, so it may still have too few."}], "members": [{"member": "Si(OH)₃–NH₂", "note": "Associative.", "ωB97M-V": 53.9, "PBE0-D3(BJ)": 47.2, "r²SCAN-D4": 35.9, "LC-ωPBE-D3(BJ)": 52.7, "CCSD(T)": 62.3, "ωB97M-V in C-PCM": 53.3}, {"member": "Ge(OH)₃–NH₂", "note": "Associative.", "ωB97M-V": 44.8, "PBE0-D3(BJ)": 37.5, "r²SCAN-D4": 23.7, "LC-ωPBE-D3(BJ)": 45.5, "ωB97M-V in C-PCM": 42.9}, {"member": "Zr(OH)₃–NH₂", "note": "Hydrolysis. The cluster's form has NH₃(Zr) and O(Zr) in place of the named form's NH₂(Zr) and OH(Zr), since none was found that is clearly lower by ωB97M-V.", "ωB97M-V": 46.9, "PBE0-D3(BJ)": 43.2, "r²SCAN-D4": 43.4, "LC-ωPBE-D3(BJ)": 48.6, "ωB97M-V in C-PCM": 54.3}, {"member": "Hf(OH)₃–NH₂", "note": "Hydrolysis.", "ωB97M-V": 46.5, "PBE0-D3(BJ)": 53.3, "r²SCAN-D4": 46.7, "LC-ωPBE-D3(BJ)": 53.1, "ωB97M-V in C-PCM": 50.1}], "agreement": {"margin": 4.0, "all methods": {"on_each_member's_sign": {"agree": 4, "disagree": 0}, "on_each_pair's_order": {"agree": 1, "disagree": 3, "too_close_to_tell": 2}}, "PBE0-D3(BJ) against ωB97M-V": {"on_each_member's_sign": {"agree": 4, "disagree": 0}, "on_each_pair's_order": {"agree": 1, "disagree": 1, "too_close_to_tell": 4}, "mean_difference": -2.72, "mean_absolute_difference_as_percent_of_the_mean_size": 12.8, "mean_absolute_difference_in_changes_between_members_as_percent_of_their_mean_size": 163.5}, "r²SCAN-D4 against ωB97M-V": {"on_each_member's_sign": {"agree": 4, "disagree": 0}, "on_each_pair's_order": {"agree": 1, "disagree": 2, "too_close_to_tell": 3}, "mean_difference": -10.6, "mean_absolute_difference_as_percent_of_the_mean_size": 22.3, "mean_absolute_difference_in_changes_between_members_as_percent_of_their_mean_size": 283.0}, "LC-ωPBE-D3(BJ) against ωB97M-V": {"on_each_member's_sign": {"agree": 4, "disagree": 0}, "on_each_pair's_order": {"agree": 2, "disagree": 0, "too_close_to_tell": 4}, "mean_difference": 1.95, "mean_absolute_difference_as_percent_of_the_mean_size": 5.3, "mean_absolute_difference_in_changes_between_members_as_percent_of_their_mean_size": 88.1}, "ωB97M-V in C-PCM against ωB97M-V": {"on_each_member's_sign": {"agree": 4, "disagree": 0}, "on_each_pair's_order": {"agree": 1, "disagree": 0, "too_close_to_tell": 5}, "mean_difference": 2.12, "mean_absolute_difference_as_percent_of_the_mean_size": 7.0, "mean_absolute_difference_in_changes_between_members_as_percent_of_their_mean_size": 115.9}}}, {"quantity": "the path's highest free energy above the separate reactants at 25 °C, in kJ/mol", "methods_and_checks": ["Each cluster is a free molecule, whose name gives the bond that breaks after a dash, or as atoms 1 and 2 of its SMILES, and one step's rate isn't a film's etch rate. The functionals' values are def2-TZVPD single points by PySCF 2.15.1, in SMD water unless another continuum is named, on B3LYP-D4's structures, which a learned potential proposed, and with B3LYP-D4's vibrations. Any CCSD(T) is Psi4 1.11's DLPNO, with MP2's correction to the basis limit and ωB97M-V's solvation. The separate reactants are the cluster alone, and the etchant with its waters, each at 1 mol/L but for water, which is pure. Every method's barrier is along the path whose top is the lowest found by ωB97M-V, though it may start from a minimum beside that path, and every method's highest free energy is on that same path, which needn't be the lowest by the other methods. These calculations missed their check against measurements. ωB97M-V's barriers are 13 kJ/mol (17%) off on average for molecules in water, and order 49 of 53 clearly different pairs rightly, but its differences are about as far off as the measured ones are large. Against films' etch rates it's 27 kJ/mol (30%) off for Si, Ge and their compounds, and 44 (54%) too low for metals' oxides. It orders only 24 of 35 clear pairs of films rightly, and wrongly makes nitride faster than silica in dilute HF, and Ge slower than Si in H₂O₂.", {"for": ["Zr(OH)₃–NH₂", "Hf(OH)₃–NH₂"], "about": "A metal starts with at most four neighbours here, fewer than it has in many solids, and so may react far more easily than its film. Its levels include its uptake of water, which is taken to be fast, so they aren't like for like with a nonmetal's. It can take up only the case's own few waters, which it shares with any second metal, so it may still have too few."}], "members": [{"member": "Si(OH)₃–NH₂", "ωB97M-V": 53.9, "PBE0-D3(BJ)": 47.2, "r²SCAN-D4": 35.9, "LC-ωPBE-D3(BJ)": 52.7, "CCSD(T)": 62.3, "ωB97M-V in C-PCM": 53.3}, {"member": "Ge(OH)₃–NH₂", "ωB97M-V": 44.8, "PBE0-D3(BJ)": 37.5, "r²SCAN-D4": 21.6, "LC-ωPBE-D3(BJ)": 45.5, "ωB97M-V in C-PCM": 42.9}, {"member": "Zr(OH)₃–NH₂", "ωB97M-V": -58.1, "PBE0-D3(BJ)": -45.6, "r²SCAN-D4": -57.3, "LC-ωPBE-D3(BJ)": -54.2, "ωB97M-V in C-PCM": -82.8}, {"member": "Hf(OH)₃–NH₂", "ωB97M-V": -75.3, "PBE0-D3(BJ)": -55.4, "r²SCAN-D4": -75.8, "LC-ωPBE-D3(BJ)": -69.7, "ωB97M-V in C-PCM": -89.5}], "agreement": {"margin": 4.0, "all methods": {"on_each_member's_sign": {"agree": 4, "disagree": 0}, "on_each_pair's_order": {"agree": 6, "disagree": 0}}, "PBE0-D3(BJ) against ωB97M-V": {"on_each_member's_sign": {"agree": 4, "disagree": 0}, "on_each_pair's_order": {"agree": 6, "disagree": 0}, "mean_difference": 4.6, "mean_absolute_difference_as_percent_of_the_mean_size": 20.0, "mean_absolute_difference_in_changes_between_members_as_percent_of_their_mean_size": 20.6}, "r²SCAN-D4 against ωB97M-V": {"on_each_member's_sign": {"agree": 4, "disagree": 0}, "on_each_pair's_order": {"agree": 6, "disagree": 0}, "mean_difference": -10.2, "mean_absolute_difference_as_percent_of_the_mean_size": 18.3, "mean_absolute_difference_in_changes_between_members_as_percent_of_their_mean_size": 18.2}, "LC-ωPBE-D3(BJ) against ωB97M-V": {"on_each_member's_sign": {"agree": 4, "disagree": 0}, "on_each_pair's_order": {"agree": 6, "disagree": 0}, "mean_difference": 2.25, "mean_absolute_difference_as_percent_of_the_mean_size": 4.9, "mean_absolute_difference_in_changes_between_members_as_percent_of_their_mean_size": 4.8}, "ωB97M-V in C-PCM against ωB97M-V": {"on_each_member's_sign": {"agree": 4, "disagree": 0}, "on_each_pair's_order": {"agree": 6, "disagree": 0}, "mean_difference": -10.3, "mean_absolute_difference_as_percent_of_the_mean_size": 17.8, "mean_absolute_difference_in_changes_between_members_as_percent_of_their_mean_size": 17.2}}}, {"quantity": "the free energy of the whole reaction with the neutral reagent, between separate molecules with no explicit water at 25 °C, in kJ/mol", "methods_and_checks": ["Each cluster is a free molecule, whose name gives the bond that breaks after a dash, or as atoms 1 and 2 of its SMILES, and one step's rate isn't a film's etch rate. The functionals' values are def2-TZVPD single points by PySCF 2.15.1, in SMD water unless another continuum is named, on B3LYP-D4's structures, which a learned potential proposed, and with B3LYP-D4's vibrations. Any CCSD(T) is Psi4 1.11's DLPNO, with MP2's correction to the basis limit and ωB97M-V's solvation. The separate reactants are the cluster alone, and the etchant with its waters, each at 1 mol/L but for water, which is pure.", "Against eight measured equilibria, ωB97M-V's net reactions are 28 kJ/mol (109%) too favourable for the four in which HF replaces a borate's OH, and 6 (47%) off on average for the rest."], "members": [{"member": "Si(OH)₃–NH₂", "ωB97M-V": -44.4, "PBE0-D3(BJ)": -42.2, "r²SCAN-D4": -47.3, "LC-ωPBE-D3(BJ)": -41.1, "CCSD(T)": -44.9, "ωB97M-V in C-PCM": -50.0}, {"member": "Ge(OH)₃–NH₂", "ωB97M-V": -22.3, "PBE0-D3(BJ)": -21.0, "r²SCAN-D4": -26.4, "LC-ωPBE-D3(BJ)": -20.1, "CCSD(T)": -21.3, "ωB97M-V in C-PCM": -26.4}, {"member": "Zr(OH)₃–NH₂", "note": "The form of [NH2][Zr]([OH])([OH])[OH] that is used has NH₃(Zr) and O(Zr) in place of the named form's NH₂(Zr) and OH(Zr), since none was found that is clearly lower by ωB97M-V.", "ωB97M-V": -66.4, "PBE0-D3(BJ)": -60.2, "r²SCAN-D4": -62.1, "LC-ωPBE-D3(BJ)": -64.4, "CCSD(T)": -44.3, "ωB97M-V in C-PCM": -80.5}, {"member": "Hf(OH)₃–NH₂", "ωB97M-V": -71.0, "PBE0-D3(BJ)": -68.7, "r²SCAN-D4": -73.1, "LC-ωPBE-D3(BJ)": -71.9, "CCSD(T)": -71.5, "ωB97M-V in C-PCM": -69.5}], "agreement": {"margin": 4.0, "all methods": {"on_each_member's_sign": {"agree": 4, "disagree": 0}, "on_each_pair's_order": {"agree": 4, "disagree": 1, "too_close_to_tell": 1}}, "PBE0-D3(BJ) against ωB97M-V": {"on_each_member's_sign": {"agree": 4, "disagree": 0}, "on_each_pair's_order": {"agree": 6, "disagree": 0}, "mean_difference": 3.0, "mean_absolute_difference_as_percent_of_the_mean_size": 5.9, "mean_absolute_difference_in_changes_between_members_as_percent_of_their_mean_size": 8.8}, "r²SCAN-D4 against ωB97M-V": {"on_each_member's_sign": {"agree": 4, "disagree": 0}, "on_each_pair's_order": {"agree": 6, "disagree": 0}, "mean_difference": -1.2, "mean_absolute_difference_as_percent_of_the_mean_size": 6.6, "mean_absolute_difference_in_changes_between_members_as_percent_of_their_mean_size": 15.5}, "LC-ωPBE-D3(BJ) against ωB97M-V": {"on_each_member's_sign": {"agree": 4, "disagree": 0}, "on_each_pair's_order": {"agree": 6, "disagree": 0}, "mean_difference": 1.65, "mean_absolute_difference_as_percent_of_the_mean_size": 4.1, "mean_absolute_difference_in_changes_between_members_as_percent_of_their_mean_size": 7.6}, "CCSD(T) against ωB97M-V": {"on_each_member's_sign": {"agree": 4, "disagree": 0}, "on_each_pair's_order": {"agree": 5, "disagree": 0, "too_close_to_tell": 1}, "mean_difference": 5.53, "mean_absolute_difference_as_percent_of_the_mean_size": 11.8, "mean_absolute_difference_in_changes_between_members_as_percent_of_their_mean_size": 41.2}, "ωB97M-V in C-PCM against ωB97M-V": {"on_each_member's_sign": {"agree": 4, "disagree": 0}, "on_each_pair's_order": {"agree": 5, "disagree": 1}, "mean_difference": -5.57, "mean_absolute_difference_as_percent_of_the_mean_size": 12.4, "mean_absolute_difference_in_changes_between_members_as_percent_of_their_mean_size": 28.7}}}]}